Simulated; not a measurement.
{"formula": "C6H6S6", "space_group": "P2_1/c", "property": "orbital make-up of the electronic states", "method": {"name": "r²SCAN+rVV10, with Löwdin's projections of the states", "program": "our DFT code", "known_error": "In our tests on 61 crystals, our DFT code and VASP agreed within 0.05 eV on a centre and 1 point on a share nine times in ten, but another choice of orbitals often changes a share by 10 to 60% of itself, and typically moves a centre by 0.1 eV, or by 0.3 for an early metal's d and 0.7 for a metal's p."}, "notes": ["Our DFT code projects the states on free atoms' orbitals, made orthogonal by Löwdin's method, and our own script averages over energy, so counts and shares are approximate.", "A shell's centre is the mean energy of the middle 80% of its filled states, over all its element's atoms, and its marks are the means around their 10% and 90% points. Its count includes its share of the bonds, so a formally empty shell has one too.", "Energies are from the valence-band top, and states are counted down to −12 eV, or −17 for C 2p and S 3p. A shell may have gaps between its marks, so its centre is a mean and needn't be a level. Weight in a distant band can pull a mark far out, and the centre too.", "The shares of the highest filled and the lowest empty state are means over any states that are degenerate with them. Those within 0.3 eV can differ, since a flatter band nearby can outweigh that state.", "The rest of the states lies in shells that aren't named, such as most elements' outer s, or in no orbital, as between the atoms.", "The remaining notes are on the crystal's structure and ground state.", "In a crystal of molecules, the gap in r²SCAN+rVV10 was typically 35 to 45% narrower than by G₀W₀ in our tests."], "caution": "The crystal's structure or ground state is in some doubt; see the notes after the results.", "values": {"filled_shells": {"C 2p": {"electrons_per_atom": 3.2, "centre_eV": null, "lower_mark_eV": null, "upper_mark_eV": -1.8}, "H 1s": {"electrons_per_atom": 0.6, "centre_eV": -6.58, "lower_mark_eV": -10.0, "upper_mark_eV": -3.6}, "S 3p": {"electrons_per_atom": 4.0, "centre_eV": -3.68, "lower_mark_eV": -8.7, "upper_mark_eV": -0.7}}, "shares_within_0.3_eV_of_the_valence_band_top_percent": {"S 3p": 72, "C 2p": 23, "H 1s": 2, "the rest": 4}, "shares_within_0.3_eV_of_the_conduction_band_bottom_percent": {"S 3p": 53, "C 2p": 29, "H 1s": 1, "the rest": 17}, "shares_of_the_highest_filled_state_percent": {"S 3p": 71, "C 2p": 24, "H 1s": 1, "the rest": 3}, "shares_of_the_lowest_empty_state_percent": {"S 3p": 51, "C 2p": 31, "H 1s": 1, "the rest": 17}}, "structure": {"cell": {"a": 8.021, "b": 6.016, "c": 10.131, "beta": 103.6}, "sites": [["C", "4e", 0.069, 0.0606, 0.4728], ["C", "4e", 0.3915, 0.7245, 0.5675], ["C", "4e", 0.3991, 0.5741, 0.1252], ["H", "4e", 0.018, 0.2187, 0.4267], ["H", "4e", 0.5028, 0.6164, 0.5933], ["H", "4e", 0.5182, 0.525, 0.1949], ["S", "4e", 0.1356, 0.5904, 0.8376], ["S", "4e", 0.2206, 0.6223, 0.4419], ["S", "4e", 0.2538, 0.1429, 0.606]], "relaxed_in": "r²SCAN+rVV10", "starting_structure": "a measured one from the Crystallography Open Database"}, "ground_state": {"method": "r²SCAN+rVV10", "program": "our DFT code", "energy_above_hull_meV_per_atom": 220, "magnetic_order": "none"}, "notes_on_the_results": {"notes": ["Part of C 2p lies far down, among the s bands, which pull its lower mark down to −12.7 eV, and can pull its centre too, which comes out at −6.33 eV, so neither is given as a value.", "The remaining notes are on the crystal's structure and ground state.", "Another structure of this formula, a measured one (COD 2007879) in space group P2_1/c too, made of separate C₄H₄S₄ molecules, lies 67 meV per atom below the crystal."]}, "run_times": {"this_property": ["Our DFT code, r²SCAN+rVV10 single point with density of states (36 atoms, 48 k-points, 378-point k-mesh for the density of states): 56 s on 16 vCPUs (AMD EPYC)."]}}